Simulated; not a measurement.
{"what": "the O 1s and Zr 3d XPS lines at a defect", "defect": "interstitial H", "place": "4.6 Å into the amorphous ZrO₂ from interface 1, amorphous ZrO₂ under amorphous SiO₂", "stack": "amorphous ZrO₂ on amorphous SiO₂", "series": ["XPS lines: interstitial H beside site 189 in a stack of amorphous HfO₂ on amorphous SiO₂, and in stacks of the same bonding, by the share of Zr among Hf and Zr"], "model": "The clean cell has 225 atoms and is 11.0 × 11.0 Å in the plane. It repeats 12 Å of amorphous ZrO₂ and 12 Å of amorphous SiO₂, with no vacuum. The periodic stack has 12 Å of amorphous ZrO₂ and 12 Å of amorphous SiO₂, with two abrupt interfaces and no hydrogen. Both glasses were melted and quenched together, with walls to keep their cations from mixing, on the learned potential NEP89, and then annealed on the learned potential PET-MAD, while a restraint kept the layers from polarising along the normal. This one was chosen from 12 that r²SCAN relaxed, by their energies, gaps, built-in fields and odd coordinations. It was made with Hf, of which Zr then replaced all. r²SCAN aged it by keeping whichever of 483 local disturbances lowered it, and relaxed its atoms and its period at a fixed area. It is one model of many possible local structures.", "method": "XPS binding energies by ΔSCF in VASP 6.6.1, with plane waves to 420 eV and PAW potentials, in the screened hybrid HSE06, the meta-GGA r²SCAN and the GGA PBEsol, each self-consistent. A binding energy is the total energy with one core electron taken from one atom, less the ground state's, with the atoms held. The valence electrons relax about the hole. The hole is spherical and has no spin, and the other core electrons are frozen, so there are no multiplets, spin–orbit splittings, satellites or widths. The structures were relaxed beforehand in our DFT code's HSE06. The runs have the one k-point (¼, ¼, ¼). The electron leaves the cell, and the hole's periodic images are removed by this study's own solution of Komsa and Pasquarello's model, with the layers' calculated optical permittivities. That leaves a lone hole at its nearest interface, with the thick layer on each side going on for ever, and with any layer of under 8.5 Å between them as it is. No layer has free carriers. The defect has the lowest form that a search found near its site, from starts that were built by rule or proposed by learned potentials. It's named as it was built, and its bonds show what it became. Only a few of the added and near atoms have a hole. Most near ones were picked for a bond to an added atom or for the largest change of their potential in our DFT code, so they aren't typical. Each charge has the spin that a search for lower electronic states found in our DFT code, and keeps it with the hole. Of the charges that stayed at the defect, those given are up to three that HSE06 has lowest as the Fermi level crosses the gap of amorphous ZrO₂, with the one at its top, and the neutral one of a bare O vacancy. None under −4 was tried, and those over +4 only for some impurities and added protons. The defect's own images are removed by that model too, with static permittivities, and its cell is lined up with the clean stack at the far atoms. The PAW files are H, O, Si_GW and Zr_sv. VASP's warning from BRMIX comes once, as a charged cell's run starts from neutral atoms' densities, and is harmless there. Where mixing didn't settle, a run went on by direct minimisation, and any error from FEXCP is that first try's.", "known_errors": "Against measurements, this study's HSE06 values (r²SCAN's at metals) were off on average by 0.32 eV (28.4%) in 55 shifts of atoms at interfaces or defects (with the right sign in 50 of the 51 of 0.3 eV or more), 0.33 eV (12.1%) in 16 shifts between layers (with the right sign in 16 of the 16 of 0.3 eV or more) and 0.42 eV (42% of a typical shift of 1 eV) in 38 lines counted from another element's or from a metal's Fermi level. Our marks are 25% with nine right signs in ten for each of the first two groups, and 0.5 eV for the third. By those, the first misses. Without GeO₂'s values, whose miss led us to change Ge's PAW file, the first group was 0.29 eV (26.6%) off, and the first misses. 49 more measured values have no calculated one. A measured peak's assignment to a bonding is itself often inferred, and some were measured on another shell, as Ga's and Ge's 3d. Of the shifts in the first two groups, O's 12 were 0.50 eV (32.1%) off. As a test of the frozen core, HSE06's shifts between gas molecules were set against all-electron ΔSCF in PySCF: O 1s was, on average over 15 shifts, 0.02 eV (1%) off; Zr 3d was, in one shift, 0.09 eV (4%) too large. In r²SCAN, a cell of twice the area moved six shifts in three clean stacks by up to 0.04 eV (4% of a shift of 1 eV), and a 4 × 4 mesh of k-points by up to 0.01. A shift between two layers includes this model's interface dipole. Its error can only be judged from the band offsets, which have the functional's own error too. Over this study's defects the size checks average 0.02, 0.03 and 0.07 eV at charges 0, ±1 and ±2 (about 9, 3 and 6% of the initial-state changes), though far-reaching forms have none. At ±3 and ±4, where few have one, the correction for the defect's images averages 0.4 eV (25%). No higher charge has one, so those are the least sure. ", "conventions": "A shift is positive where the binding energy is higher, and counts from a layer's mean line in the clean stack: O 1s and Zr 3d from that of the amorphous ZrO₂. A mean line is that of the layer's regular inner atoms, with their mean initial state and the mean screening of up to three of them. A shift's initial-state part is that of the core's Kohn–Sham level in the ground state, and its final-state part is the rest, which comes from how the hole is screened. Each binding energy is calculated as a difference from the same line in a gas, and put on an absolute scale by the measured O 1s at 539.9 eV in H₂O (as given in Huang, J. Chem. Theory Comput., 20, 7990, 2024). A shift uses no measured value. The valence edge of amorphous ZrO₂ is its bulk's, at the layer's middle in the clean stack, in each functional's own bands, and a crystal's includes spin–orbit coupling. Its distance from this cell's last filled level is our DFT code's, with r²SCAN's for PBEsol. A measurement from the Fermi level is higher by that level's height over the edge. An IAO charge is an atom's charge in our DFT code's intrinsic atomic orbitals, in HSE06, without the hole. Atoms keep their numbers in the clean stack. A depth counts from the plane that divides two layers, which an interface's own atoms can lie on either side of. Interface 1 is amorphous ZrO₂ under amorphous SiO₂. Interface 2 is amorphous ZrO₂ over amorphous SiO₂. Added atoms follow the last. A change is an atom's binding energy with the defect, less its own in the clean stack. Places in Å count from the defect's centre, with z across the layers. A size check is what a cell of twice the area, relaxed again, would add to a line's initial-state part, going by the potential at that atom in our DFT code's HSE06. The values don't include it.", "mean_lines_of_the_clean_stack": [{"line": "Zr 3d", "layer": "amorphous ZrO₂", "inner_atoms": 24, "of_which_a_hole_counts_in_the_mean": 3, "shift_eV": "the zero", "Zr 3d binding energy from the valence edge of amorphous ZrO₂, less that of gaseous ZrF₄ from the vacuum, eV": {"HSE06": -11.93, "r²SCAN": -11.14, "PBEsol": -10.85}, "standard_deviation_of_their_initial_state_shifts_in_PBEsol_eV": 0.24, "slope_of_the_layer's_initial_state_shifts_along_z_in_PBEsol_eV_per_nm": -0.21, "part of the line that is screening by the other layers, in the continuum model, eV": 0.05}, {"line": "O 1s", "layer": "amorphous ZrO₂", "inner_atoms": 40, "of_which_a_hole_counts_in_the_mean": 3, "shift_eV": "the zero", "O 1s binding energy from the valence edge of amorphous ZrO₂, eV": {"HSE06": 527.33, "r²SCAN": 528.03, "PBEsol": 528.45}, "standard_deviation_of_their_initial_state_shifts_in_PBEsol_eV": 0.23, "slope_of_the_layer's_initial_state_shifts_along_z_in_PBEsol_eV_per_nm": -0.21, "part of the line that is screening by the other layers, in the continuum model, eV": 0.06}, {"line": "O 1s", "layer": "amorphous SiO₂", "inner_atoms": 34, "of_which_a_hole_counts_in_the_mean": 3, "shift_eV": {"HSE06": 1.91, "r²SCAN": 1.99, "PBEsol": 1.88}, "O 1s binding energy from the valence edge of amorphous ZrO₂, eV": {"HSE06": 529.24, "r²SCAN": 530.02, "PBEsol": 530.33}, "standard_deviation_of_their_initial_state_shifts_in_PBEsol_eV": 0.18, "slope_of_the_layer's_initial_state_shifts_along_z_in_PBEsol_eV_per_nm": -0.13, "part of the line that is screening by the other layers, in the continuum model, eV": -0.1}], "the_same_atoms_in_the_clean_stack": [{"atom": "O119", "place": "4.4 Å into the amorphous ZrO₂ from interface 1", "bonds_angstrom": {"Zr34": 2.005, "Zr18": 2.033, "Zr6": 2.216}, "bond_angles_degrees": [96, 108, 117], "iao_charge": -0.74, "O 1s shift, eV": {"HSE06": -0.5, "r²SCAN": -0.46, "PBEsol": -0.42}, "parts_of_PBEsol's_shift_eV": {"initial_state": -0.38, "final_state": -0.04}}, {"atom": "Zr23", "place": "1.3 Å into the amorphous ZrO₂ from interface 1", "bonds_angstrom": {"O161": 1.948, "O77": 2.026, "O47": 2.042, "O193": 2.131, "O180": 2.222, "O83": 2.348}, "iao_charge": 1.66, "Zr 3d shift, eV": {"HSE06": 0.3, "r²SCAN": 0.29, "PBEsol": 0.25}, "parts_of_PBEsol's_shift_eV": {"initial_state": 0.09, "final_state": 0.16}}, {"atom": "Zr34", "place": "3.0 Å into the amorphous ZrO₂ from interface 1", "bonds_angstrom": {"O119": 2.005, "O50": 2.024, "O98": 2.083, "O193": 2.101, "O69": 2.222, "O180": 2.223, "O86": 2.574}, "iao_charge": 1.54, "Zr 3d shift, eV": {"HSE06": -0.3, "r²SCAN": -0.27, "PBEsol": -0.26}, "parts_of_PBEsol's_shift_eV": {"initial_state": -0.3, "final_state": 0.04}}], "with_the_defect": [{"charge": "+1", "net_spin_moment_mu_B": 0, "Fermi levels at which our DFT code's HSE06 has it lowest of the charges that stayed at the defect, in eV over the valence edge of amorphous ZrO₂ where that layer comes nearest, in a gap of 5.06 eV": [0.0, 3.96], "place": "4.6 Å into the amorphous ZrO₂ from interface 1", "new_bonds_angstrom": {"O119–H226": 0.97}, "atoms_with_a_hole": [{"atom": "O119", "which": "bonded to the added H", "place": "4.5 Å into the amorphous ZrO₂ from interface 1", "bonds_angstrom": {"H226": 0.968, "Zr34": 2.162, "Zr18": 2.189, "Zr6": 2.372}, "iao_charge": -0.75, "O 1s shift, eV": {"HSE06": 1.93, "r²SCAN": 1.92, "PBEsol": 1.77}, "parts_of_PBEsol's_shift_eV": {"initial_state": 1.03, "final_state": 0.74}, "change_eV": {"HSE06": 2.43, "r²SCAN": 2.38, "PBEsol": 2.19}, "parts_of_PBEsol's_change_eV": {"initial_state": 1.41, "final_state": 0.78}, "size_check_eV": 0.01}, {"atom": "Zr23", "which": "3.5 Å from the defect's centre", "place": "1.3 Å into the amorphous ZrO₂ from interface 1", "bonds_angstrom": {"O161": 1.936, "O47": 2.042, "O77": 2.052, "O193": 2.142, "O180": 2.235, "O83": 2.318}, "iao_charge": 1.67, "Zr 3d shift, eV": {"HSE06": 0.55, "r²SCAN": 0.52, "PBEsol": 0.47}, "parts_of_PBEsol's_shift_eV": {"initial_state": 0.31, "final_state": 0.16}, "change_eV": {"HSE06": 0.25, "r²SCAN": 0.24, "PBEsol": 0.21}, "parts_of_PBEsol's_change_eV": {"initial_state": 0.22, "final_state": -0.01}, "size_check_eV": 0.02}, {"atom": "Zr34", "which": "2.8 Å from the defect's centre", "place": "2.9 Å into the amorphous ZrO₂ from interface 1", "bonds_angstrom": {"O50": 1.973, "O98": 2.047, "O193": 2.087, "O119": 2.162, "O180": 2.194, "O69": 2.196, "O86": 2.547}, "iao_charge": 1.57, "Zr 3d shift, eV": {"HSE06": 0.16, "r²SCAN": 0.15, "PBEsol": 0.12}, "parts_of_PBEsol's_shift_eV": {"initial_state": 0.06, "final_state": 0.06}, "change_eV": {"HSE06": 0.46, "r²SCAN": 0.42, "PBEsol": 0.38}, "parts_of_PBEsol's_change_eV": {"initial_state": 0.36, "final_state": 0.02}, "size_check_eV": 0.02}], "near_atoms_angstrom": {"H226": [0.0, 0.0, 0.0], "O119": [-0.9, -0.32, 0.17], "O189": [1.18, 1.53, -0.95], "O77": [-0.05, 1.33, 1.94], "O181": [0.0, -0.87, -2.24], "O193": [0.81, -1.46, 2.13], "Zr18": [-2.05, -0.73, -1.65], "O107": [-1.22, 2.48, -0.11], "Zr34": [-1.22, -1.75, 1.76], "Zr6": [-2.11, 1.35, 1.35], "O163": [1.91, -2.3, -0.63], "Zr33": [0.67, 2.93, 0.6], "O73": [-1.46, 1.11, -2.5], "Zr37": [0.54, 1.08, -2.86], "O171": [-3.25, 0.59, -0.34], "O69": [-0.32, -3.33, 0.52], "O98": [-2.86, -0.54, 1.96], "Zr23": [0.96, 0.27, 3.38]}, "PBEsol's initial-state changes of the near atoms' lines, with no hole, eV": {"O119 1s": 1.41, "O189 1s": 0.23, "O77 1s": 0.2, "O181 1s": 0.19, "O193 1s": 0.19, "Zr18 3d": 0.3, "O107 1s": 0.16, "Zr34 3d": 0.36, "Zr6 3d": 0.2, "O163 1s": 0.11, "Zr33 3d": 0.12, "O73 1s": 0.13, "Zr37 3d": 0.17, "O171 1s": 0.12, "O69 1s": 0.04, "O98 1s": 0.26}}, {"charge": "−1", "net_spin_moment_mu_B": 0, "Fermi levels at which our DFT code's HSE06 has it lowest of the charges that stayed at the defect, in eV over the valence edge of amorphous ZrO₂ where that layer comes nearest, in a gap of 5.06 eV": [3.97, 5.06], "place": "3.1 Å into the amorphous ZrO₂ from interface 1", "new_bonds_angstrom": {"Zr1–H226": 2.06, "Zr23–H226": 1.98, "Zr33–H226": 2.46}, "atoms_with_a_hole": [{"atom": "O119", "which": "3.5 Å from the defect's centre", "place": "4.4 Å into the amorphous ZrO₂ from interface 1", "bonds_angstrom": {"Zr34": 2.001, "Zr18": 2.032, "Zr6": 2.243}, "bond_angles_degrees": [96, 108, 117], "iao_charge": -0.74, "O 1s shift, eV": {"HSE06": -0.61, "r²SCAN": -0.57, "PBEsol": -0.52}, "parts_of_PBEsol's_shift_eV": {"initial_state": -0.49, "final_state": -0.03}, "change_eV": {"HSE06": -0.12, "r²SCAN": -0.11, "PBEsol": -0.09}, "parts_of_PBEsol's_change_eV": {"initial_state": -0.11, "final_state": 0.02}, "size_check_eV": -0.04}, {"atom": "Zr23", "which": "bonded to the added H", "place": "1.4 Å into the amorphous ZrO₂ from interface 1", "bonds_angstrom": {"O161": 1.954, "H226": 1.976, "O77": 2.084, "O47": 2.101, "O193": 2.103, "O180": 2.307, "O83": 2.457}, "iao_charge": 1.55, "Zr 3d shift, eV": {"HSE06": -0.35, "r²SCAN": -0.29, "PBEsol": -0.29}, "parts_of_PBEsol's_shift_eV": {"initial_state": -0.31, "final_state": 0.02}, "change_eV": {"HSE06": -0.65, "r²SCAN": -0.58, "PBEsol": -0.54}, "parts_of_PBEsol's_change_eV": {"initial_state": -0.4, "final_state": -0.14}, "size_check_eV": -0.05}, {"atom": "Zr34", "which": "4.2 Å from the defect's centre", "place": "2.9 Å into the amorphous ZrO₂ from interface 1", "bonds_angstrom": {"O119": 2.001, "O50": 2.023, "O98": 2.079, "O193": 2.119, "O180": 2.192, "O69": 2.285, "O86": 2.57}, "iao_charge": 1.54, "Zr 3d shift, eV": {"HSE06": -0.35, "r²SCAN": -0.32, "PBEsol": -0.29}, "parts_of_PBEsol's_shift_eV": {"initial_state": -0.34, "final_state": 0.05}, "change_eV": {"HSE06": -0.06, "r²SCAN": -0.05, "PBEsol": -0.04}, "parts_of_PBEsol's_change_eV": {"initial_state": -0.04, "final_state": 0.0}, "size_check_eV": -0.08}], "near_atoms_angstrom": {"H226": [0.0, 0.0, 0.0], "Zr23": [-0.93, -0.62, 1.63], "Zr1": [1.9, 0.63, 0.48], "O47": [1.16, -0.78, 1.81], "O77": [-2.19, 0.52, 0.43], "O215": [0.34, 2.27, 0.39], "O224": [1.78, 0.3, -1.55], "Zr33": [-1.29, 1.85, -0.97], "O193": [-1.14, -2.41, 0.55], "O189": [-0.78, 0.62, -2.6], "O161": [-0.78, 0.86, 2.9], "O43": [3.29, -1.15, 0.36], "O219": [0.31, 2.79, -2.13], "O119": [-3.0, -1.29, -1.34], "Zr7": [1.12, 1.32, -3.22], "O210": [2.67, 1.89, 1.79], "Zr19": [2.37, -2.43, 1.76], "Zr34": [-3.2, -2.66, 0.11]}, "PBEsol's initial-state changes of the near atoms' lines, with no hole, eV": {"Zr23 3d": -0.4, "Zr1 3d": -0.15, "O47 1s": -0.32, "O77 1s": -0.25, "O215 1s": -0.34, "O224 1s": -0.15, "Zr33 3d": 0.0, "O193 1s": -0.05, "O189 1s": -0.11, "O161 1s": -0.19, "O43 1s": -0.11, "O219 1s": -0.16, "O119 1s": -0.11, "Zr7 3d": -0.15, "O210 1s": -0.22, "Zr19 3d": -0.2}}], "agreement_of_the_functionals_on_the_changes": {"margin": 0.1, "all methods": {"on_each_atom's_sign": {"agree": 4, "disagree": 0, "too_close_to_tell": 2}, "on_each_pair's_order": {"agree": 14, "disagree": 0, "too_close_to_tell": 1}}, "r²SCAN against HSE06": {"on_each_atom's_sign": {"agree": 5, "disagree": 0, "too_close_to_tell": 1}, "on_each_pair's_order": {"agree": 14, "disagree": 0, "too_close_to_tell": 1}, "mean_difference": -0.00167, "mean_absolute_difference_as_percent_of_the_mean_size": 4.8, "mean_absolute_difference_in_changes_between_atoms_as_percent_of_their_mean_size": 4.4}, "PBEsol against HSE06": {"on_each_atom's_sign": {"agree": 4, "disagree": 0, "too_close_to_tell": 2}, "on_each_pair's_order": {"agree": 14, "disagree": 0, "too_close_to_tell": 1}, "mean_difference": -0.0333, "mean_absolute_difference_as_percent_of_the_mean_size": 13.1, "mean_absolute_difference_in_changes_between_atoms_as_percent_of_their_mean_size": 12.3}}, "median minutes for one hole on 32 CPUs, with each functional starting from the last one's orbitals": {"PBEsol": 3.2, "r²SCAN": 4.4, "HSE06": 22.3}, "run_times": ["single points of the ground state in VASP, in PBEsol, then r²SCAN, then HSE06, 3 runs (225 to 226 atoms): 1,690 to 2,331 s each on 32 vCPUs (AMD EPYC, Intel Xeon).", "single points with a core hole in VASP, in PBEsol, then r²SCAN, then HSE06, 18 runs (225 to 226 atoms): 1,300 to 2,655 s each on 32 vCPUs (AMD EPYC, Intel Xeon)."]}